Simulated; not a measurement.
{"material": "amorphous Hf₅₅La₃₉Ti₆ oxide", "family": "amorphous high-κ oxides", "design": {"base": "Hf", "second": "La", "second_percent": 39, "third": "Ti", "third_percent": 6, "fourth": null, "fourth_percent": 0, "nitrogen": 0}, "nominal_atomic_percent": {"Hf": 19.61, "La": 13.9, "O": 64.35, "Ti": 2.14}, "method": "One cell of this glass, which learned potentials quenched from the melt and DFT then relaxed. One cell's values scatter about the glass's. Springs kept the hot anions from pairing. So fast a quench leaves more disorder than a real glass has, and the composition may really crystallise or unmix. VASP then calculated the cells in r²SCAN+rVV10 at one k-point, without spin. A cell counts as relaxed if no force is over 0.15 eV/Å. A learned potential proposes how the ions follow a strain or a field, and directions in which it slides are pinned. That can leave one cell's modulus a fifth too high. The moduli are Voigt's averages, an upper bound. Neighbours are counted within 1.32 times the cation's usual distance to its three nearest anions, and their means are over the cations. The mean bond length averages each kind of bond's median. The formation energy is from the elements' crystals and molecules, whose runs had their own cutoff and k-meshes, with no correction. The electrons' responses are plain r²SCAN's. The spectrum is of independent electrons on a finer mesh, with the empty bands raised by HSE06's shift. Tauc's line is fitted where α is 30,000 to 200,000 per cm, and no gap is given where it ends well below the cells' lowest transitions. The index is at 633 nm, from ε∞ in a finite field, with that spectrum's dispersion.", "check_against_measurements": {"summary": "Against measurements on dense films and bulk glasses of oxides and oxynitrides, this method's mean error, and its root-mean-square error in a change, were: density 1% low and 5% (45 cases); Young's modulus 18% low and 21% (29 cases); index 1% high and 3% (34 cases); dielectric constant κ 3% low and 37% (76 cases); Tauc gap 13% low and 23% (31 cases, and 1 with no value). Over amorphous materials of all sorts, they were 1% high and 2% for 50 bond lengths, and 1% high and 13% for 53 coordination numbers. No formation energy or thermal conductivity was compared.", "properties": {"density": {"bar": "met", "least_change_taken_as_resolved": "12%"}, "Young's modulus": {"bar": "missed, with an error in a change of 21% (23% among films), against a bar of 11% and 64% for predicting no change", "least_change_taken_as_resolved": "26%"}, "refractive index": {"bar": "missed, with an error in a change of 4.1% among films, against a bar of 3.5% and 19% for predicting no change", "least_change_taken_as_resolved": "7%"}, "dielectric constant κ": {"bar": "missed, with an error in a change of 37% (45% among films), against a bar of 15% and 90% for predicting no change", "least_change_taken_as_resolved": "57%"}, "Tauc gap": {"bar": "missed, with an error in a change of 23%, against a bar of 9% and 39% for predicting no change", "least_change_taken_as_resolved": "26%"}, "mean bond length": {"bar": "missed, with an error in a change of 2.7% among films, against a bar of 2% and 22% for predicting no change", "least_change_taken_as_resolved": "4%"}, "mean coordination number": {"bar": "missed, with an error in a change of 13% (15% among films), against a bar of 10% and 69% for predicting no change", "least_change_taken_as_resolved": "17%"}}}, "known_limit": "In the comparison with measurements, five of nine films with much La or Zr had a calculated κ of 1.6 to 1.8 times the measured one, though two of LaLuO₃ had a third too little. So a rise in κ that comes from adding either may not be real.", "atoms_in_the_cell": {"Hf": 19, "La": 14, "O": 63, "Ti": 2}, "density_g_per_cm3": 7.619, "youngs_modulus_gpa": 103.91, "mean_coordination": 6.486, "mean_bond_length_angstrom": 2.268, "formation_energy_ev_per_atom": -3.746, "static_dielectric_constant": 20.935, "refractive_index": 2.06, "tauc_gap_ev": 4.908, "bulk_modulus_gpa": 108.581, "shear_modulus_gpa": 38.758, "electronic_dielectric_constant": 4.12, "hse06_gap_between_levels_at_gamma_ev": 4.597, "failures": [], "structure_from_the_learned_potential": {"cubic_cell_side_angstrom": 11.21, "positions_angstrom": {"Hf": [[11.156, 5.351, 6.501], [6.743, 7.6, 10.882], [2.349, 5.575, 9.14], [8.042, 9.489, 8.008], [5.829, 6.471, 7.77], [8.486, 3.168, 3.711], [0.475, 7.095, 3.667], [4.84, 3.283, 8.146], [1.155, 3.984, 2.823], [8.513, 11.011, 4.483], [0.114, 1.715, 5.587], [3.994, 9.975, 0.792], [10.221, 7.022, 9.639], [6.466, 4.042, 5.746], [1.258, 7.391, 0.442], [5.963, 8.697, 2.648], [2.273, 0.387, 7.324], [6.486, 3.553, 0.168], [5.338, 0.381, 6.558]], "La": [[8.677, 2.493, 7.931], [3.584, 8.965, 8.772], [10.91, 10.641, 9.657], [1.971, 10.348, 3.457], [9.962, 2.359, 0.653], [11.174, 9.231, 6.352], [5.61, 1.136, 2.951], [9.636, 9.41, 1.768], [3.51, 6.379, 5.271], [3.02, 2.017, 11.105], [4.25, 5.685, 1.69], [8.883, 5.768, 1.489], [8.126, 7.094, 4.915], [6.697, 0.228, 10.263]], "O": [[7.572, 7.848, 1.531], [10.901, 6.014, 0.138], [7.972, 3.483, 1.559], [6.218, 5.511, 0.319], [10.324, 3.618, 2.808], [8.031, 5.233, 3.607], [9.375, 1.638, 5.152], [7.58, 9.253, 10.091], [1.183, 7.203, 9.438], [4.007, 1.454, 7.813], [4.0, 1.351, 4.819], [1.593, 6.041, 2.247], [4.168, 7.418, 7.085], [6.505, 0.131, 4.972], [1.263, 11.185, 5.528], [5.005, 2.981, 1.364], [8.432, 3.951, 5.785], [8.396, 6.56, 10.367], [0.72, 5.215, 4.541], [7.837, 2.429, 10.316], [6.447, 3.023, 4.059], [10.877, 3.343, 6.882], [4.264, 3.891, 6.108], [9.836, 7.298, 2.997], [5.172, 2.682, 9.997], [11.16, 0.906, 7.471], [1.263, 3.023, 1.103], [3.737, 10.357, 6.708], [5.419, 7.579, 9.393], [6.325, 2.226, 6.993], [10.77, 8.607, 11.037], [10.444, 7.074, 5.606], [10.373, 10.352, 3.858], [1.698, 8.215, 4.804], [1.664, 1.103, 9.27], [10.221, 5.662, 8.202], [8.878, 9.949, 6.212], [1.342, 2.341, 4.077], [0.891, 8.569, 2.194], [1.762, 5.704, 7.117], [2.822, 6.024, 11.085], [1.946, 2.379, 6.586], [6.051, 10.555, 1.28], [7.403, 7.666, 7.312], [2.964, 0.348, 1.519], [5.991, 5.98, 5.717], [8.694, 0.161, 8.756], [7.645, 9.252, 3.703], [6.232, 10.504, 7.953], [3.157, 4.124, 3.633], [4.219, 5.176, 8.618], [4.229, 9.758, 2.976], [2.541, 8.932, 11.114], [4.37, 10.885, 10.277], [5.027, 8.07, 0.882], [10.144, 0.162, 0.522], [8.146, 1.155, 2.93], [6.557, 4.511, 7.899], [10.52, 2.602, 9.543], [9.944, 8.728, 8.426], [5.089, 7.063, 3.417], [1.959, 3.657, 9.329], [1.478, 9.876, 8.089]], "Ti": [[3.076, 2.841, 5.056], [0.709, 2.555, 8.479]]}}, "structure_relaxed_by_dft": {"cubic_cell_side_angstrom": 11.196, "positions_angstrom": {"Hf": [[11.135, 5.341, 6.492], [6.738, 7.595, 10.87], [2.36, 5.555, 9.133], [8.029, 9.469, 7.999], [5.832, 6.462, 7.758], [8.475, 3.162, 3.705], [0.471, 7.095, 3.668], [4.834, 3.269, 8.135], [1.148, 3.989, 2.817], [8.498, 11.002, 4.482], [0.114, 1.721, 5.575], [3.99, 9.972, 0.777], [10.213, 7.011, 9.63], [6.466, 4.028, 5.747], [1.265, 7.376, 0.45], [5.947, 8.687, 2.64], [2.268, 0.384, 7.317], [6.472, 3.553, 0.164], [5.322, 0.372, 6.538]], "La": [[8.665, 2.505, 7.943], [3.568, 8.946, 8.759], [10.896, 10.623, 9.649], [1.995, 10.342, 3.468], [9.942, 2.345, 0.664], [11.148, 9.23, 6.33], [5.599, 1.133, 2.942], [9.625, 9.397, 1.769], [3.492, 6.368, 5.274], [3.006, 2.017, 11.082], [4.248, 5.645, 1.705], [8.856, 5.761, 1.485], [8.1, 7.107, 4.898], [6.679, 0.239, 10.219]], "O": [[7.562, 7.844, 1.532], [10.882, 6.008, 0.153], [7.948, 3.477, 1.558], [6.219, 5.508, 0.319], [10.305, 3.648, 2.801], [7.998, 5.226, 3.609], [9.355, 1.638, 5.152], [7.578, 9.255, 10.084], [1.184, 7.178, 9.44], [4.0, 1.447, 7.796], [3.992, 1.331, 4.811], [1.602, 6.04, 2.251], [4.16, 7.404, 7.088], [6.497, 0.127, 4.957], [1.258, 11.182, 5.523], [4.98, 3.014, 1.36], [8.438, 3.956, 5.77], [8.377, 6.556, 10.331], [0.732, 5.208, 4.541], [7.827, 2.432, 10.297], [6.445, 3.009, 4.058], [10.879, 3.334, 6.876], [4.259, 3.873, 6.103], [9.82, 7.278, 2.987], [5.167, 2.655, 9.986], [11.16, 0.91, 7.467], [1.26, 3.025, 1.096], [3.726, 10.335, 6.695], [5.417, 7.567, 9.382], [6.318, 2.213, 6.987], [10.762, 8.589, 11.028], [10.43, 7.064, 5.589], [10.36, 10.321, 3.88], [1.708, 8.2, 4.809], [1.656, 1.092, 9.276], [10.214, 5.638, 8.201], [8.855, 9.938, 6.203], [1.334, 2.343, 4.06], [0.899, 8.567, 2.202], [1.75, 5.707, 7.115], [2.831, 5.994, 11.076], [1.952, 2.375, 6.559], [6.042, 10.57, 1.256], [7.404, 7.653, 7.286], [2.964, 0.354, 1.518], [5.98, 5.964, 5.718], [8.682, 0.17, 8.725], [7.63, 9.252, 3.69], [6.22, 10.478, 7.93], [3.155, 4.137, 3.624], [4.226, 5.169, 8.596], [4.237, 9.766, 2.972], [2.547, 8.904, 11.101], [4.351, 10.854, 10.239], [5.023, 8.074, 0.881], [10.141, 0.158, 0.527], [8.146, 1.154, 2.914], [6.556, 4.495, 7.894], [10.507, 2.627, 9.556], [9.927, 8.714, 8.42], [5.076, 7.062, 3.421], [1.977, 3.637, 9.297], [1.469, 9.855, 8.074]], "Ti": [[3.075, 2.837, 5.044], [0.695, 2.547, 8.479]]}}, "run_times": ["melt and quench on the learned potential PET-MAD-S 1.6 (with VASP's single points, to correct its pressure), 6 runs (98 to 101 atoms): 5,524 to 7,568 s each on 4 vCPUs (AMD EPYC).", "r²SCAN+rVV10 relaxation in VASP, 6 runs (98 to 101 atoms): 550 to 1,043 s each on 16 vCPUs (AMD EPYC, Intel Xeon).", "r²SCAN response to a field in VASP, 4 runs (98 to 101 atoms): 1,233 to 2,279 s each on 16 vCPUs (AMD EPYC, Intel Xeon).", "r²SCAN+rVV10 force constants in VASP, 4 runs (98 to 101 atoms): 999 to 1,379 s each on 16 vCPUs (AMD EPYC, Intel Xeon).", "r²SCAN+rVV10 elastic constants in VASP, 6 runs (98 to 101 atoms): 1,649 to 2,987 s each on 16 vCPUs (AMD EPYC, Intel Xeon).", "HSE06 levels in VASP, 4 runs (98 to 101 atoms): 415 to 613 s each on 16 vCPUs (AMD EPYC, Intel Xeon).", "r²SCAN optical spectrum in VASP, 4 runs (98 to 101 atoms): 654 to 1,515 s each on 16 vCPUs (AMD EPYC, Intel Xeon)."]}